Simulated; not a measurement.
{"formula": "Ra3CoN3", "space_group": "P6_3/m", "property": "band gap", "method": {"name": "HSE06, without phonons or spin–orbit coupling", "program": "dft", "known_error": "In our tests HSE06 left no gap in two magnets that are measured to have one of about 1 eV or more."}, "notes": ["The calculation keeps the crystal's symmetry, so it could miss a gap that needs orbitals or charges to order, or atoms to pair.", "The remaining notes are on the crystal's structure and ground state.", "One compound that might be among its lowest competing phases, RaCoN (structure by analogy, space group Pnma, with 60 atoms in its primitive cell), went uncalculated, so the energy above the hull may be too low.", "Nearly all the compounds of Ra from which the hull is built are copies of like elements' compounds, so a missing competing phase is likelier than usual.", "r²SCAN can give a metal moments that are too large, or that the real one lacks, and can choose the wrong order."], "caution": "The crystal's structure or ground state is in some doubt; see the notes after the results.", "values": {"band_gap_eV": 0.0}, "structure": {"cell": {"a": 8.494, "c": 5.596}, "sites": [["Ra", "6h", 0.3624, 0.0698, 0.25], ["Co", "2c", "1/3", "2/3", 0.25], ["N", "6h", 0.1333, 0.6811, 0.25]], "relaxed_in": "r²SCAN", "starting_structure": "a guess, made by putting other elements into another crystal's structure, with its cell estimated from like compounds, by learned potentials and a fit to DFT's volumes"}, "ground_state": {"method": "r²SCAN", "program": "dft", "energy_above_hull_meV_per_atom": 0, "band_gap_eV": 0.0, "band_gap_with_spin_orbit_eV": 0.0, "magnetic_order": "antiferromagnetic"}, "notes_on_the_results": {"notes": ["The bands touch, cross or nearly do, so any gap is under 0.05 eV.", "The band edges aren't followed once the gap has closed, so how far the bands overlap or have crossed is unknown.", "The remaining notes are on the crystal's structure and ground state.", "A non-collinear magnetic order, of which none was calculated, is likely to be lower."]}, "run_times": {"this_property": ["HSE06 single point with band energies, 2 runs (28 atoms, 9 k-points, bands at 3 k-points, spin-polarised): 79 to 80 s each on 32 vCPUs (Intel Xeon).", "PBEsol+U single point, 4 runs (28 atoms, 3 k-points, spin-polarised): 35 to 58 s each on 4 vCPUs (Intel Xeon), summing to 3.1 min.", "PBEsol+U search for the lowest filling of the orbitals (28 atoms, 3 k-points, spin-polarised, light settings): 22 s on 4 vCPUs (Intel Xeon).", "Together these used 99 vCPU-minutes."]}}